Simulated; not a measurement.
{"material": "amorphous Y₀.₆Er₀.₄O₁.₅ on 4H-SiC", "family": "amorphous insulators on GaN and silicon carbide", "design": {"channel": "4H-SiC", "host": "Y", "guest": "Er", "share": 0.4, "nitrogen": 0}, "what": "one cell of amorphous Y₀.₆Er₀.₄O₁.₅", "formula": "Er16Y24O60", "method": "Quenched from the melt with the learned potential PET-MAD, which also gave the vibrations, and relaxed with its cell in r²SCAN (our DFT code). The gap with vibrations is from one snapshot, so its difference from the gap at rest is noisy. A gap is at Γ. It passes over one filled level for every 20 anions, and up to as many empty ones that are spread over fewer than ten atoms. The optical permittivity is from r²SCAN in VASP.", "check_against_measurements": {"summary": "Barriers for holes were compared with 18 photoemission values from three groups, mostly of simple oxides on GaN. A change of insulator within one group's values was 0.63 eV off, against 1.03 eV for predicting no change, but among the metal oxides alone it was hardly better than predicting no change. Barriers for electrons failed the same check (1.6 eV off, no better than no change), and oxynitrides, the interface's own dipole and the other properties are unchecked.", "properties": {"barrier for holes": {"bar": "missed, with an error in a change of 0.63 eV, where 0.5 was allowed and predicting no change gives 1.03", "least_change_taken_as_resolved": "0.65 eV"}}, "failed": {"barrier for electrons": "an error in a change of 1.63 eV, against a bar of 0.50 and 1.60 for predicting no change"}}, "known_limit": "Against 12 measured cases on GaN and SiC, ten of this method's conduction edges were within about 0.8 eV, as often high as low. MgO's was about 3 eV too low, and that of an oxide of Al and Ti 1.5 eV too high. So a change in the barrier for electrons between insulators was no better than predicting none. Where our DFT code holds a lanthanide's 4f shell in the core, it uses pslibrary's PAW files with an added f projector. That projector was set by agreement with VASP, so a repeat in VASP isn't wholly independent.", "caveats": ["The learned potential treated Er as Y. DFT has Er with its 4f shell in the core, so the edges leave out any 4f levels.", "By our own rule, a cell is partly crystallised if its cations' strongest Bragg peak is over half a perfect crystal's. Glassy ones have 0.15 to 0.4 of it, and some lie between.", "The hybrid's gaps of these glasses can miss those of real films by about 2 eV either way. Silica's is 9.9 eV against a measured 8.9 (Afanas'ev and Stesmans, 2000), and MgO's barriers on GaN are 2.3 eV for holes and 0.1 for electrons, against a measured 1.2 and 2.8 (Supardan and colleagues, 2019)."], "quench_ps": 13.8, "partly_crystallised": false, "density_g_cm3": 6.421, "optical_permittivity_zz": 3.76, "gap_ev": {"r2scan": 3.94, "hse06": 4.897, "dielectric_dependent_pbe0": 5.769, "dielectric_dependent_pbe0_with_vibrations": 5.697}, "cations": {"Er": {"anions_around": 5.938, "median_bond_angstrom": 2.246}, "Y": {"anions_around": 6.0, "median_bond_angstrom": 2.278}}, "largest_force_left_ev_angstrom": 0.052, "structure_from_learned_potential": {"lattice_angstrom": [[11.512, 0.0, 0.0], [0.0, 11.512, 0.0], [0.0, 0.0, 11.512]], "sites_fractional": [["O", 0.9922, 0.2788, 0.8807], ["Er", 0.9519, 0.377, 0.7145], ["Y", 0.2388, 0.8987, 0.6491], ["O", 0.7863, 0.0292, 0.8591], ["Er", 0.4925, 0.8984, 0.4885], ["O", 0.353, 0.2481, 0.4659], ["Y", 0.4271, 0.0044, 0.9149], ["Er", 0.2944, 0.4266, 0.824], ["O", 0.3596, 0.3847, 0.2122], ["Y", 0.9643, 0.6969, 0.5586], ["Y", 0.9411, 0.9088, 0.8264], ["O", 0.962, 0.509, 0.5769], ["O", 0.1293, 0.7296, 0.662], ["O", 0.144, 0.3421, 0.1241], ["O", 0.5056, 0.9267, 0.0768], ["Y", 0.0116, 0.0721, 0.527], ["O", 0.1103, 0.4903, 0.842], ["O", 0.3451, 0.7871, 0.5313], ["Y", 0.8436, 0.9607, 0.2555], ["O", 0.5689, 0.613, 0.8533], ["O", 0.4989, 0.6819, 0.1134], ["Er", 0.5727, 0.0825, 0.2148], ["O", 0.1844, 0.102, 0.2031], ["O", 0.746, 0.0637, 0.1156], ["O", 0.3643, 0.0262, 0.5819], ["O", 0.6887, 0.998, 0.3716], ["O", 0.0571, 0.7938, 0.9428], ["O", 0.0462, 0.5739, 0.156], ["O", 0.9072, 0.1208, 0.3496], ["Y", 0.5165, 0.5311, 0.6778], ["Y", 0.1731, 0.6775, 0.8481], ["Y", 0.7184, 0.4832, 0.8835], ["O", 0.8102, 0.7896, 0.9175], ["O", 0.2364, 0.8361, 0.1897], ["O", 0.4765, 0.1548, 0.0619], ["O", 0.931, 0.8714, 0.4234], ["Y", 0.2795, 0.0803, 0.3919], ["O", 0.3163, 0.5925, 0.9538], ["Er", 0.6946, 0.751, 0.7624], ["Y", 0.6927, 0.9116, 0.0025], ["O", 0.0799, 0.0002, 0.707], ["O", 0.7213, 0.5601, 0.7016], ["O", 0.6204, 0.8288, 0.6069], ["Y", 0.5397, 0.2713, 0.9235], ["Er", 0.0353, 0.2333, 0.2574], ["O", 0.0455, 0.2406, 0.6362], ["Y", 0.2504, 0.6327, 0.5352], ["Y", 0.1991, 0.487, 0.2483], ["Er", 0.1368, 0.9484, 0.059], ["O", 0.5687, 0.4631, 0.5139], ["Y", 0.9386, 0.5329, 0.3268], ["Y", 0.1821, 0.3302, 0.5163], ["O", 0.3284, 0.5653, 0.6951], ["Er", 0.4332, 0.1977, 0.6402], ["O", 0.8279, 0.0651, 0.587], ["O", 0.2603, 0.2708, 0.7151], ["Y", 0.0161, 0.4285, 0.011], ["Y", 0.6644, 0.6676, 0.2694], ["O", 0.5226, 0.1228, 0.8033], ["O", 0.8156, 0.3803, 0.3699], ["O", 0.6126, 0.2486, 0.2992], ["O", 0.2934, 0.4831, 0.4274], ["Y", 0.7258, 0.384, 0.1982], ["Er", 0.9063, 0.7023, 0.0657], ["O", 0.1259, 0.1837, 0.4238], ["O", 0.2551, 0.092, 0.9479], ["Er", 0.4676, 0.3838, 0.3746], ["O", 0.0102, 0.0472, 0.9522], ["Y", 0.1009, 0.8302, 0.3262], ["Er", 0.7584, 0.4775, 0.5307], ["Y", 0.7457, 0.1951, 0.4418], ["Er", 0.4594, 0.4956, 0.0918], ["Er", 0.4212, 0.8275, 0.2138], ["Er", 0.1231, 0.1565, 0.8103], ["O", 0.6183, 0.4128, 0.0319], ["O", 0.7568, 0.8066, 0.16], ["O", 0.159, 0.9494, 0.4659], ["O", 0.809, 0.5624, 0.189], ["Er", 0.7146, 0.1536, 0.7191], ["O", 0.0771, 0.3967, 0.352], ["O", 0.3086, 0.8453, 0.8447], ["Y", 0.7713, 0.9003, 0.5222], ["O", 0.735, 0.2829, 0.869], ["O", 0.8616, 0.8101, 0.6733], ["O", 0.8777, 0.5435, 0.946], ["O", 0.8949, 0.3008, 0.1202], ["Er", 0.4484, 0.7298, 0.9336], ["O", 0.4901, 0.3687, 0.7584], ["O", 0.4339, 0.997, 0.3182], ["O", 0.7959, 0.3096, 0.622], ["O", 0.6016, 0.1614, 0.5655], ["Y", 0.86, 0.1686, 0.9786], ["O", 0.5321, 0.771, 0.3542], ["O", 0.9956, 0.8781, 0.1729], ["Y", 0.2949, 0.2262, 0.0941], ["O", 0.5751, 0.4966, 0.2558], ["O", 0.0927, 0.6579, 0.4063], ["O", 0.5697, 0.8622, 0.8637], ["O", 0.3753, 0.3541, 0.9745], ["O", 0.8081, 0.6435, 0.4298]]}, "structure_after_r2scan": {"lattice_angstrom": [[11.636, -0.104, -0.174], [-0.104, 11.439, 0.069], [-0.174, 0.069, 11.214]], "sites_fractional": [["O", 0.9889, 0.2778, 0.876], ["Er", 0.9612, 0.3777, 0.7079], ["Y", 0.2372, 0.8993, 0.6521], ["O", 0.7863, 0.0275, 0.8583], ["Er", 0.4863, 0.8951, 0.4925], ["O", 0.3586, 0.2473, 0.4636], ["Y", 0.4256, 0.0021, 0.918], ["Er", 0.2939, 0.4273, 0.8219], ["O", 0.3612, 0.3871, 0.2099], ["Y", 0.9599, 0.703, 0.5594], ["Y", 0.9388, 0.91, 0.8284], ["O", 0.9555, 0.5128, 0.5699], ["O", 0.1287, 0.7295, 0.6651], ["O", 0.1461, 0.3397, 0.1209], ["O", 0.5103, 0.926, 0.0828], ["Y", 0.0115, 0.0709, 0.5239], ["O", 0.1125, 0.4856, 0.8355], ["O", 0.3401, 0.787, 0.528], ["Y", 0.8461, 0.9629, 0.2553], ["O", 0.5678, 0.6111, 0.8512], ["O", 0.493, 0.6824, 0.1139], ["Er", 0.5742, 0.078, 0.2172], ["O", 0.1811, 0.0996, 0.201], ["O", 0.7429, 0.0662, 0.1157], ["O", 0.3674, 0.0246, 0.5843], ["O", 0.6925, 0.0044, 0.3683], ["O", 0.0562, 0.7948, 0.9453], ["O", 0.0471, 0.5734, 0.1528], ["O", 0.9106, 0.1262, 0.3482], ["Y", 0.5131, 0.5324, 0.67], ["Y", 0.1715, 0.6778, 0.856], ["Y", 0.7191, 0.4769, 0.8746], ["O", 0.8086, 0.7891, 0.9201], ["O", 0.2387, 0.8385, 0.1944], ["O", 0.4716, 0.1511, 0.0642], ["O", 0.9306, 0.877, 0.4293], ["Y", 0.2819, 0.0771, 0.3914], ["O", 0.3175, 0.5873, 0.9553], ["Er", 0.6922, 0.7502, 0.7649], ["Y", 0.6924, 0.9111, 0.0027], ["O", 0.0816, 0.0005, 0.7092], ["O", 0.7143, 0.5684, 0.6969], ["O", 0.6183, 0.8345, 0.6102], ["Y", 0.5377, 0.2695, 0.9254], ["Er", 0.0413, 0.2317, 0.2549], ["O", 0.0474, 0.2423, 0.6321], ["Y", 0.2433, 0.6322, 0.5353], ["Y", 0.2012, 0.4864, 0.2438], ["Er", 0.1366, 0.9505, 0.0597], ["O", 0.5714, 0.4629, 0.5089], ["Y", 0.9412, 0.5276, 0.3336], ["Y", 0.1923, 0.3268, 0.5172], ["O", 0.3293, 0.5642, 0.6943], ["Er", 0.4373, 0.1972, 0.6407], ["O", 0.8274, 0.0704, 0.5902], ["O", 0.2628, 0.268, 0.7144], ["Y", 0.0146, 0.4284, 0.0083], ["Y", 0.6668, 0.668, 0.2723], ["O", 0.5241, 0.1196, 0.8041], ["O", 0.8109, 0.3813, 0.3751], ["O", 0.6099, 0.2487, 0.2958], ["O", 0.2954, 0.4852, 0.4271], ["Y", 0.726, 0.3855, 0.1948], ["Er", 0.9039, 0.6994, 0.068], ["O", 0.1325, 0.1807, 0.4225], ["O", 0.253, 0.0865, 0.9464], ["Er", 0.4741, 0.3779, 0.3699], ["O", 0.0114, 0.0505, 0.9529], ["Y", 0.1015, 0.8313, 0.3258], ["Er", 0.7556, 0.4811, 0.533], ["Y", 0.7473, 0.1979, 0.4419], ["Er", 0.461, 0.4949, 0.0885], ["Er", 0.4224, 0.8259, 0.215], ["Er", 0.1206, 0.1571, 0.8109], ["O", 0.6162, 0.4183, 0.027], ["O", 0.7601, 0.8062, 0.1628], ["O", 0.1581, 0.9496, 0.4682], ["O", 0.8108, 0.5645, 0.1889], ["Er", 0.7136, 0.1555, 0.7221], ["O", 0.0793, 0.3943, 0.351], ["O", 0.3089, 0.8392, 0.8484], ["Y", 0.767, 0.9039, 0.5235], ["O", 0.729, 0.2764, 0.8779], ["O", 0.8568, 0.8088, 0.6756], ["O", 0.8769, 0.5436, 0.9417], ["O", 0.8986, 0.304, 0.1226], ["Er", 0.4501, 0.7244, 0.9292], ["O", 0.4896, 0.3678, 0.7542], ["O", 0.4353, 0.9946, 0.3198], ["O", 0.7955, 0.3177, 0.6351], ["O", 0.6017, 0.1691, 0.5656], ["Y", 0.8608, 0.1683, 0.9807], ["O", 0.5368, 0.774, 0.3571], ["O", 0.9952, 0.8811, 0.1718], ["Y", 0.2963, 0.225, 0.094], ["O", 0.5779, 0.4948, 0.2523], ["O", 0.086, 0.6596, 0.4075], ["O", 0.5672, 0.8589, 0.8636], ["O", 0.3764, 0.3519, 0.9725], ["O", 0.8045, 0.6449, 0.4297]]}, "run_times": ["r²SCAN and HSE06 on the channel's crystal in our DFT code (8 atoms): 8 s on 16 vCPUs (Intel Xeon).", "melt, quench and vibrations of the glass with PET-MAD, 6 runs (100 atoms): 2,174 to 2,250 s each on 4 vCPUs (AMD EPYC).", "r²SCAN relaxation of the glass in our DFT code, 6 runs (100 atoms): 109 to 441 s each on 16 vCPUs (AMD EPYC, Intel Xeon).", "levels of the glass in our DFT code, once with HSE06 and twice with dielectric-dependent PBE0, 6 runs (100 atoms): 219 to 550 s each on 16 vCPUs (AMD EPYC, Intel Xeon).", "melt and quench of the insulator on the channel with PET-MAD, 10 runs (275 atoms): 1,097 to 1,901 s each on 16 vCPUs (AMD EPYC).", "r²SCAN relaxation of the stack in our DFT code, 10 runs (371 atoms): 207 to 503 s each on 16 vCPUs (AMD EPYC, Intel Xeon)."]}